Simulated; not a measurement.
{"formula": "BeCdSi2P4", "space_group": "I-4", "property": "point defect", "of": {"defect": "O on P's site"}, "method": {"name": "HSE06 supercell at one k-point, with the atoms held where r²SCAN left them after a search in PBEsol, and corrected for its size", "program": "VASP 6.6.1, with our DFT code for the band gap and the permittivities, and pydefect 0.10.1 for the correction"}, "notes": ["Charges from +1 to −3 were calculated, in a supercell of 48 atoms whose images lie 10.0 Å apart. There, at one mean-value k-point, away from Γ, VASP relaxed 18 defect structures with PBEsol, and then, with r²SCAN, the best at each charge that the defect held. A relaxation stops, often at its first step in the second functional, once it is predicted to gain under 4 meV more in the first or 8 meV in the second, and that gain is counted. One that runs out of steps may have up to 50 meV left. The size correction (after Kumagai and Oba) uses a static permittivity of 11.1 to 11.3 by axis.", "Only the nearest neighbours are listed, so longer bonds may be left out.", "The remaining notes are on the crystal's structure and ground state.", "The gap in r²SCAN is typically 20 to 30% too narrow, by our tests."], "structure": {"cell": {"a": 5.376, "c": 10.466}, "sites": [["Be", "2a", 0, 0, 0], ["Cd", "2c", 0, 0.5, 0.25], ["Si", "2b", 0, 0, 0.5], ["Si", "2d", 0, 0.5, 0.75], ["P", "8g", 0.2257, 0.2668, 0.8856]], "relaxed_in": "r²SCAN", "starting_structure": "a calculated one from the Open Quantum Materials Database"}, "values": {"host_band_gap_eV": 2.06, "stable_charges": [1, -1], "transition_levels": [{"charges": "+1/-1", "above_valence_band_eV": 1.2, "below_conduction_band_eV": 0.85}]}, "ground_state": {"method": "r²SCAN", "program": "our DFT code", "energy_above_hull_meV_per_atom": 48, "magnetic_order": "none"}, "notes_on_the_results": {"notes": ["VASP then ran HSE06 on three of the defect's structures and on the perfect cell, with the atoms held. Those are the states that were stable in r²SCAN or might become so, and the hybrid hasn't tested any other charge. The valence-band top is the perfect cell's highest level, moved by r²SCAN's step from its k-point to the true top, and the gap of 2.1 eV is HSE06's by our DFT code.", "As the Fermi level rises through the gap, the defect's charge goes from +1 to −1. (+1/−1) lies 1.20 eV above the valence-band top and 0.85 eV below the conduction-band bottom. It takes more than one electron at once (negative U), and there the charge 0 lies 0.11 eV higher.", "Counting from the valence-band top, the study from r²SCAN's energies, in the same gap, has (+1/−1) at 1.15 eV.", "At a charge of +1, it has 2 Si at 1.73 Å, where P had 1 Be at 2.23 Å, 2 Si at 2.25 to 2.28 Å and 1 Cd at 2.50 Å (of which 1 Be is now 3.58 Å away and 1 Cd is now 2.85 Å away), and lies 0.8 Å off the site. At a charge of −1, it has 1 Be at 1.58 Å, 1 Si at 1.65 Å and 1 Cd at 2.45 Å, where P had 1 Be at 2.23 Å, 2 Si at 2.25 to 2.28 Å and 1 Cd at 2.50 Å (of which 1 Si is now 3.20 Å away), and lies 1.0 Å off the site."], "on_the_method": {"known_error": "Twenty donors' levels were 0.13 eV from measured ones on average, but the eight deeper than 0.1 eV were 0.3 off and the worst 1.2."}}, "run_times": {"this_property": ["Our DFT code, r²SCAN single point (8 atoms, 75 k-points): 6 s on 4 vCPUs (Intel Xeon Platinum 8488C).", "Our DFT code, HSE06 single point with band energies (8 atoms, 75 k-points, bands at 3 k-points): 46 s on 16 vCPUs (AMD EPYC).", "Our DFT code, r²SCAN single point with band energies (8 atoms, 128 k-points, bands at 4 k-points): 6 s on 4 vCPUs (AMD EPYC).", "Our DFT code, r²SCAN DFPT Γ-point phonons, permittivity and Born charges with their ground state (8 atoms, 5×5×5 k-mesh, further k-points of its own for the field's response): 25 s on 16 vCPUs (AMD EPYC).", "pydefect, finite-size charge corrections, 21 runs: 2 to 4 s each on 4 vCPUs (AMD EPYC), summing to 51 s.", "Its runs, timed or not, include those on the perfect crystal, and the semilocal search for the defect's structures."]}}